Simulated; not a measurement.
{"series": "Reduction of Cu(III) with only water's ligands, at a net charge of q, to Cu(II), with a proton for each electron", "what_changes": "the net charge q, by protons", "about": "These values are gathered from the members' own records, and the series may have further members that aren't given here. A pair of members is compared in the methods that have both. The methods disagree on it if two put it in opposite orders, each by more than any stated margin, and it's otherwise too close to tell if one is within that margin. Signs are counted likewise. A percentage is null where the mean size is within the margin. Agreement between methods doesn't show that they're right.", "quantities": [{"quantity": "standard potential against the hydrogen electrode, in V, with no outer waters", "methods_and_checks": ["Single points in def2-TZVPD and SMD water, with any CCSD(T) in a local approximation (DLPNO) and near its basis limit, on B3LYP-D4's structures and vibrations of the lowest forms that a learned potential proposed, at 25 °C. Each species' form was chosen by ωB97M-V, allowing for outer waters, and so needn't be its lowest without them, or in another method. Against 76 potentials that were measured, or follow from measured constants, ωB97M-V's values with no outer waters were 0.47 V off on average (83% of their mean size), with a mean error of +0.43. The other methods' average misses were: PBE0-D3(BJ) 0.36, r²SCAN-D4 0.27, LC-ωPBE-D3(BJ) 0.44, CCSD(T) 0.29 (on 12). Between like-charged cases that differ only in the ion or the ligand, the 104 changes were off by 29% of their measured mean size, and 99% of the 83 of 0.2 V or more had the right sign. Within one oxidation state, the 46 changes were off by 18% of their measured mean size, and 100% of the 35 of 0.2 V or more had the right sign. The check of ωB97M-V, whose marks were 0.3 V, 50% and 85%, was missed."], "members": [{"member": "q = +2", "note": "[Cu(OH)(H₂O)₅]²⁺ + H⁺ + e⁻ ⇌ [Cu(H₂O)₆]²⁺. For [Cu(OH)(H₂O)₅]²⁺: Its OH has a spin population of 1.0 in ωB97M-V, and so is largely a radical. The centre's oxidation state is only formal. Its record lists a doubt.", "ωB97M-V": 2.82, "PBE0-D3(BJ)": 2.77, "r²SCAN-D4": 2.68, "LC-ωPBE-D3(BJ)": 2.8}, {"member": "q = +1", "note": "[CuO(H₂O)₄]⁺ + H₂O + H⁺ + e⁻ ⇌ [Cu(OH)(H₂O)₅]⁺. Its record lists a doubt.", "ωB97M-V": 2.4, "PBE0-D3(BJ)": 2.31, "r²SCAN-D4": 2.21, "LC-ωPBE-D3(BJ)": 2.29}, {"member": "q = 0", "note": "[Cu(OH)₃(H₂O)] + H₂O + H⁺ + e⁻ ⇌ [Cu(OH)₂(H₂O)₃].", "ωB97M-V": 2.11, "PBE0-D3(BJ)": 1.9, "r²SCAN-D4": 1.23, "LC-ωPBE-D3(BJ)": 1.97}, {"member": "q = −1", "note": "[Cu(OH)₄]⁻ + H⁺ + e⁻ ⇌ [Cu(OH)₃(H₂O)]⁻.", "ωB97M-V": 1.65, "PBE0-D3(BJ)": 1.47, "r²SCAN-D4": 0.81, "LC-ωPBE-D3(BJ)": 1.56}], "agreement": {"margin": 0.05, "all methods": {"on_each_member's_sign": {"agree": 4, "disagree": 0}, "on_each_pair's_order": {"agree": 6, "disagree": 0}}, "PBE0-D3(BJ) against ωB97M-V": {"on_each_member's_sign": {"agree": 4, "disagree": 0}, "on_each_pair's_order": {"agree": 6, "disagree": 0}, "mean_difference": -0.132, "mean_absolute_difference_as_percent_of_the_mean_size": 5.9, "mean_absolute_difference_in_changes_between_members_as_percent_of_their_mean_size": 15.0}, "r²SCAN-D4 against ωB97M-V": {"on_each_member's_sign": {"agree": 4, "disagree": 0}, "on_each_pair's_order": {"agree": 6, "disagree": 0}, "mean_difference": -0.512, "mean_absolute_difference_as_percent_of_the_mean_size": 22.8, "mean_absolute_difference_in_changes_between_members_as_percent_of_their_mean_size": 75.5}, "LC-ωPBE-D3(BJ) against ωB97M-V": {"on_each_member's_sign": {"agree": 4, "disagree": 0}, "on_each_pair's_order": {"agree": 6, "disagree": 0}, "mean_difference": -0.09, "mean_absolute_difference_as_percent_of_the_mean_size": 4.0, "mean_absolute_difference_in_changes_between_members_as_percent_of_their_mean_size": 10.0}}}, {"quantity": "standard potential against the hydrogen electrode, in V, with 12 outer waters", "methods_and_checks": ["Single points in def2-TZVPD and SMD water, with any CCSD(T) in a local approximation (DLPNO) and near its basis limit, on B3LYP-D4's structures and vibrations of the lowest forms that a learned potential proposed, at 25 °C. Any CCSD(T) has ωB97M-V's outer waters. All methods share their arrangements, which scatter by about 6 kJ/mol a solute, so small differences between members may be chance. Against 76 potentials that were measured, or follow from measured constants, ωB97M-V's values with 12 outer waters were 0.20 V off on average (34% of their mean size), with a mean error of +0.12. The other methods' average misses were: PBE0-D3(BJ) 0.19, r²SCAN-D4 0.31, CCSD(T) 0.08 (on 12). Between like-charged cases that differ only in the ion or the ligand, the 104 changes were off by 35% of their measured mean size, and 96% of the 83 of 0.2 V or more had the right sign. Within one oxidation state, the 46 changes were off by 14% of their measured mean size, and 100% of the 35 of 0.2 V or more had the right sign. The check of ωB97M-V, whose marks were 0.3 V, 50% and 85%, was passed."], "members": [{"member": "q = +1", "note": "[CuO(H₂O)₄]⁺ + H₂O + H⁺ + e⁻ ⇌ [Cu(OH)(H₂O)₅]⁺. Its record lists a doubt.", "ωB97M-V": 2.51, "PBE0-D3(BJ)": 2.4, "r²SCAN-D4": 2.31}, {"member": "q = 0", "note": "[Cu(OH)₃(H₂O)] + H₂O + H⁺ + e⁻ ⇌ [Cu(OH)₂(H₂O)₃].", "ωB97M-V": 2.41, "PBE0-D3(BJ)": 2.17, "r²SCAN-D4": 1.54}, {"member": "q = −1", "note": "[Cu(OH)₄]⁻ + H₂O + H⁺ + e⁻ ⇌ [Cu(OH)₃(H₂O)₂]⁻.", "ωB97M-V": 2.07, "PBE0-D3(BJ)": 1.92, "r²SCAN-D4": 1.28}], "agreement": {"margin": 0.05, "all methods": {"on_each_member's_sign": {"agree": 3, "disagree": 0}, "on_each_pair's_order": {"agree": 3, "disagree": 0}}, "PBE0-D3(BJ) against ωB97M-V": {"on_each_member's_sign": {"agree": 3, "disagree": 0}, "on_each_pair's_order": {"agree": 3, "disagree": 0}, "mean_difference": -0.167, "mean_absolute_difference_as_percent_of_the_mean_size": 7.2, "mean_absolute_difference_in_changes_between_members_as_percent_of_their_mean_size": 29.5}, "r²SCAN-D4 against ωB97M-V": {"on_each_member's_sign": {"agree": 3, "disagree": 0}, "on_each_pair's_order": {"agree": 3, "disagree": 0}, "mean_difference": -0.62, "mean_absolute_difference_as_percent_of_the_mean_size": 26.6, "mean_absolute_difference_in_changes_between_members_as_percent_of_their_mean_size": 152.3}}}]}